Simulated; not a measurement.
{"formula": "ZrSiO4", "space_group": "I4_1/amd", "property": "a calculation that gave no result", "of": {"calculation": "a search for hops corrected by DFT", "settings": {"ion": "Zr", "by": "vacancy", "directions": 1}}, "method": {"name": "a search for hops corrected by DFT, for the crystal as relaxed in r²SCAN", "program": "UPET 0.3.1, and the DFT code"}, "notes": ["The remaining notes are on the crystal's structure and ground state.", "The gap in r²SCAN is typically 20 to 30% too narrow, by our tests."], "structure": {"origin_choice": 2, "cell": {"a": 6.624, "c": 5.988}, "sites": [["Zr", "4a", 0, 0.75, 0.125], ["Si", "4b", 0, 0.25, 0.375], ["O", "16h", 0, 0.066, 0.1959]], "relaxed_in": "r²SCAN", "starting_structure": "a measured one from the Crystallography Open Database"}, "ground_state": {"method": "r²SCAN", "program": "dft", "energy_above_hull_meV_per_atom": 0, "magnetic_order": "none"}, "notes_on_the_results": {"notes": ["No barrier is given for Zr by vacancies, since DFT didn't settle the saddle in 10 steps from the learned potential's structure. The search ran in the learned potential PET-MAD, in a supercell of 48 atoms that repeats every 8.9 Å, with the crystal's lattice held. The vacancy is made by removing Zr⁴⁺, against a uniform background charge. A real vacancy may take a lower charge than that. Energies are counted from the vacancy's lowest form, and the potential's values, with the same correction for the cell's size, are in brackets. Those come from structures that the potential relaxed and DFT didn't. The hop calculated in r²SCAN is one of 3.63 Å along ⟨201⟩, with its saddle at 3.00 eV (2.79). DFT's steps broke off before they had settled the saddle at 3.00 eV, so that energy is only the last step's, and is no result. The potential's own energies, on structures that it relaxed and DFT didn't, give 2.79 eV. Taken as they stand, DFT's give a path in all three directions at 3.00 eV, which includes −0.19 eV for the cell's size, from structures that the potential relaxed and DFT didn't. That figure comes from a run that broke down, so it is no result. In the supercell the potential has 2.98 eV for the saddle that limits its own easiest path, and on the same structures, with no atom moved, a second potential, PET-OMat, has 2.63 eV."]}, "run_times": {"this_calculation": ["The learned potential PET-MAD, relaxations and nudged elastic bands for a vacancy's hops (47 atoms, at least 1 path, minima and saddles relaxed again with 287 atoms): 3.8 min on 16 vCPUs (AMD EPYC).", "The learned potential PET-MAD, finite-difference Hessian to precondition DFT's steps, 2 runs (47 atoms): 39 to 41 s each on 4 vCPUs (AMD EPYC).", "r²SCAN single point, 15 runs (47 atoms, 1 k-point, charged cell): 13 to 22 s each on 4 vCPUs (Intel Xeon), summing to 4.2 min.", "Together these used 84 vCPU-minutes."]}}